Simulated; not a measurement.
{"formula": "KMnF3", "space_group": "Imma", "property": "Bader charges", "method": {"name": "r²SCAN+U (U = 1.7 eV on Mn), with Bader's analysis of the density", "program": "our DFT code", "known_error": "In our tests on over 100 crystals, our DFT code's and VASP's mean charges of an element differed by 0.01 e in the median, and by about 0.3 e at most, in perchlorates, where our DFT code's match a calculation with all the electrons."}, "notes": ["A Bader charge is not an oxidation state: in a salt it's usually smaller, and in an alloy it also counts how the atoms share the space.", "Our own script averages the atoms' charges, and gives any maximum of the density on a bond between two like atoms of a non-metal or metalloid to those atoms.", "The remaining notes are on the crystal's structure and ground state.", "In our tests on five chlorides and bromides, the gap in r²SCAN with a U was up to 1.5 eV too narrow. We have tested no fluoride, whose gap may be several eV too narrow.", "r²SCAN+U can choose the wrong magnetic order, or give one to a crystal that really has none."], "values": {"mean_charges_e": {"K": 0.9, "Mn": 1.64, "F": -0.85}, "mean_basin_volumes_Å3": {"K": 18.8, "Mn": 9.6, "F": 15.0}}, "structure": {"cell": {"a": 5.907, "b": 8.34, "c": 5.954}, "sites": [["K", "4e", 0, 0.25, 0.4973], ["Mn", "4a", 0, 0, 0], ["F", "4e", 0, 0.25, 0.9506], ["F", "8g", 0.25, 0.0259, 0.25]], "relaxed_in": "r²SCAN+U (U = 1.7 eV on Mn)", "starting_structure": "a calculated one from the Materials Project"}, "ground_state": {"method": "r²SCAN+U", "program": "our DFT code", "energy_above_hull_meV_per_atom": 0, "magnetic_order": "antiferromagnetic"}, "run_times": {"this_property": ["Our DFT code, r²SCAN+U single point with Bader charges (10 atoms, 300 k-points, spin-polarised): 12 s on 16 vCPUs (AMD EPYC)."]}}